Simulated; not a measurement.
{"material": "Mo₃Si on O-terminated diamond(001)", "family": "contacts to diamond", "design": {"semiconductor": "diamond", "face": "(001)", "contact": "Mo3Si", "termination": "O"}, "name": "Mo₃Si on O-terminated diamond(001)", "semiconductor": "diamond", "semiconductor_face": "(001)", "contact": "Mo3Si", "contact_structure": "A15", "contact_space_group": "Pm-3n", "spin": "none, so any magnetic order is left out", "terminating_element": "O", "segregated_element": null, "method": "Periodic cells of alternating semiconductor and contact, each with two interfaces and its own orientation of the contact, which takes the strain. The learned potential PET-MAD chose each cell's endings and arrangement. Our DFT code then relaxed all but the semiconductor's middle in r²SCAN (PAW, 480 eV). A barrier joins r²SCAN's Fermi level to the bulk's HSE06 band edges through the electrostatic potential in that middle, with spin–orbit coupling in the valence edge. It and the interface energy are means of the cell's two interfaces. The interface energy is against the bulk semiconductor and the strained contact, whose strain energy is the learned potential's, at the chemical potentials given, which are in the middle of any range that is left free, and against the pure element for any added atoms. That with no reservoir has each cell at the potentials that favour it least, of those that the two crystals allow. A relaxation has settled once its forces are under 0.12 eV/Å and the next step promises under 0.03 eV, or once they are under 0.35 eV/Å and two steps have gained under 0.03 eV.", "check_against_measurements": {"summary": "This method failed its comparison with measurements on such contacts. Against published hole barriers of 38 contacts on bare or terminated diamond, it was 0.62 eV off (root mean square), and 0.31 eV too high on average. The difference between two contacts or terminations was 0.66 eV off, which ties with the 0.67 eV of predicting none. Compounds and interface energies are unchecked. That comparison came before terminated faces were made to keep their order, and a rerun of most of those cases was no better. The calculated gap is 5.30 eV, against a measured 5.47 (as quoted by Baumann and Nemanich, Journal of Applied Physics 83, 2072, 1998). So these values are this method's, and aren't known to be a real contact's.", "properties": {}}, "notes": ["with one cell, the barrier is that of the arrangement found, and another search could give a different one", "the interface energy includes the added atoms' binding, against their own gas or crystal, so it can be negative", "every interface is clean and at 0 K; the search lets the outer 3 to 4 Å of each crystal mix, which for a reactive metal can take up most or all of the contact, as that may be only 11 Å thick", "the search is short and can miss the lowest arrangement, and the barriers have no image lowering or band bending", "the k-mesh is shifted to leave out the zone's centre, so states at a band's very edge aren't sampled; a negative barrier means that the Fermi level lies in the band, and its size is rough", "VASP supplied the band edges' small steps from the k-mesh to the true extrema, and the spin–orbit shift", "each face has one terminating atom for each of its outer atoms, and the search favoured arrangements that keep that layer on it under the contact"], "electron_barrier_eV": 2.94, "hole_barrier_eV": 2.35, "hse06_band_gap_eV": 5.3, "interface_energy_J_per_m2": -1.13, "interface_energy_with_no_reservoir_J_per_m2": -1.06, "values_are": "means over the cells", "cells_without_a_result": 0, "barrier_standard_error_eV": 0.52, "barrier_standard_error_is": "from the 0.52 eV by which such a contact's cells usually scatter", "chemical_potentials_against_the_elements_eV": {"C": 0.0, "Mo": -0.22, "Si": -0.66}, "cells": [{"contact_face": "(100)", "contact_strains_percent": [3.1, 3.1], "area_angstrom2": 25.4, "formula": "C88Mo14O8Si5", "electron_barrier_eV": 2.94, "hole_barrier_eV": 2.35, "interface_energy_J_per_m2": -1.13, "k_mesh": [6, 6, 1], "largest_force_eV_per_angstrom": 0.349, "relaxation_settled": true, "thickest_mixed_layer_angstrom": 0.0, "contact_atoms": 19, "contact_atoms_over_3.6_angstrom_from_the_semiconductors": 13, "structure_from_the_learned_potential": {"lattice_angstrom": [[5.035, 0.0, 0.0], [0.0, 5.035, 0.0], [0.08, -1.284, 34.145]], "species": ["Mo", "Si", "Mo", "Mo", "O", "O", "O", "O", "C", "C", "C", "C", "C", "C", "C", "C", "C", "C", "C", "C", "C", "C", "C", "C", "C", "C", "C", "C", "C", "C", "C", "C", "C", "C", "C", "C", "C", "C", "C", "C", "C", "C", "C", "C", "C", "C", "C", "C", "C", "C", "C", "C", "C", "C", "C", "C", "C", "C", "C", "C", "C", "C", "C", "C", "C", "C", "C", "C", "C", "C", "C", "C", "C", "C", "C", "C", "C", "C", "C", "C", "C", "C", "C", "C", "C", "C", "C", "C", "C", "C", "C", "C", "C", "C", "C", "C", "O", "O", "O", "O", "Mo", "Mo", "Si", "Mo", "Mo", "Mo", "Si", "Mo", "Si", "Mo", "Mo", "Mo", "Mo", "Mo", "Si"], "cartesian_positions_angstrom": [[1.211, 3.78, -12.888], [3.716, 3.782, -12.076], [4.99, 1.266, -11.896], [2.497, 1.267, -11.865], [1.199, 1.254, -10.225], [3.788, 1.258, -10.181], [-0.002, 3.768, -9.676], [2.526, 3.773, -9.647], [0.836, 1.249, -8.89], [4.193, 1.254, -8.872], [1.241, 3.766, -8.84], [3.79, 3.769, -8.831], [1.219, 2.497, -8.021], [1.221, 0.001, -8.019], [3.818, 2.506, -8.008], [3.818, 0.001, -8.01], [2.516, 2.474, -7.157], [2.517, 0.021, -7.157], [0.002, 2.531, -7.077], [0.004, 5.008, -7.074], [2.517, 3.769, -6.26], [2.518, 1.248, -6.238], [5.04, 1.25, -6.209], [0.004, 3.768, -6.198], [1.269, 3.773, -5.334], [1.263, 1.251, -5.335], [3.773, 3.771, -5.339], [3.777, 1.257, -5.337], [1.266, 2.51, -4.45], [3.77, 5.033, -4.451], [1.265, 5.03, -4.446], [3.77, 2.514, -4.45], [2.518, 2.518, -3.561], [2.518, 0.0, -3.561], [0.0, 2.518, -3.561], [0.0, 0.0, -3.561], [2.518, 3.777, -2.67], [2.518, 1.259, -2.67], [0.0, 3.777, -2.67], [0.0, 1.259, -2.67], [3.777, 1.259, -1.78], [3.777, 3.777, -1.78], [1.259, 1.259, -1.78], [1.259, 3.777, -1.78], [3.777, 2.518, -0.89], [3.777, 5.036, -0.89], [1.259, 2.518, -0.89], [1.259, 5.036, -0.89], [0.0, 0.0, 0.0], [0.0, 2.518, 0.0], [2.518, 0.0, 0.0], [2.518, 2.518, 0.0], [0.0, 1.259, 0.89], [0.0, 3.777, 0.89], [2.518, 1.259, 0.89], [2.518, 3.777, 0.89], [1.259, 3.777, 1.78], [1.259, 1.259, 1.78], [3.777, 3.777, 1.78], [3.777, 1.259, 1.78], [1.259, 0.0, 2.67], [1.259, 2.518, 2.67], [3.777, 0.0, 2.67], [3.777, 2.518, 2.67], [2.518, 2.518, 3.561], [2.518, 0.0, 3.561], [5.036, 2.518, 3.561], [5.036, 0.0, 3.561], [2.515, 3.775, 4.456], [5.034, 1.255, 4.449], [2.513, 1.263, 4.454], [5.033, 3.778, 4.447], [1.249, 1.258, 5.34], [1.247, 3.777, 5.339], [3.783, 3.775, 5.34], [3.78, 1.254, 5.341], [1.246, 2.518, 6.229], [3.782, 2.517, 6.231], [3.779, 5.032, 6.228], [1.25, -0.001, 6.224], [2.513, 2.521, 7.09], [2.512, 5.036, 7.099], [5.036, 5.033, 7.131], [-0.002, 2.517, 7.152], [2.513, 1.281, 7.97], [2.519, 3.76, 7.97], [5.032, 1.226, 8.05], [5.036, 3.804, 8.048], [3.736, 3.784, 8.9], [3.734, 1.248, 8.896], [1.296, 1.249, 8.909], [1.3, 3.785, 8.909], [3.763, 2.515, 9.722], [1.279, 2.516, 9.733], [3.358, 0.0, 9.76], [1.688, -0.001, 9.773], [5.036, 2.52, 10.534], [2.525, 2.508, 10.565], [3.767, 0.003, 11.066], [1.316, 0.003, 11.104], [0.029, -0.015, 12.751], [2.565, 5.01, 12.778], [3.835, 2.519, 12.96], [1.305, 2.51, 13.77], [3.814, 3.79, 15.176], [3.812, 1.224, 15.168], [1.284, -0.009, 15.1], [1.298, 2.505, 16.234], [3.814, 2.506, 17.516], [0.049, -0.014, 17.518], [2.538, -0.014, 17.517], [1.298, 2.504, 18.797], [3.817, 3.785, 19.861], [3.818, 1.225, 19.856], [1.312, -0.012, 19.93]]}, "structure_relaxed_in_r2scan": {"lattice_angstrom": [[5.035, 0.0, 0.0], [0.0, 5.035, 0.0], [0.063, -1.275, 34.253]], "species": ["Mo", "Si", "Mo", "Mo", "O", "O", "O", "O", "C", "C", "C", "C", "C", "C", "C", "C", "C", "C", "C", "C", "C", "C", "C", "C", "C", "C", "C", "C", "C", "C", "C", "C", "C", "C", "C", "C", "C", "C", "C", "C", "C", "C", "C", "C", "C", "C", "C", "C", "C", "C", "C", "C", "C", "C", "C", "C", "C", "C", "C", "C", "C", "C", "C", "C", "C", "C", "C", "C", "C", "C", "C", "C", "C", "C", "C", "C", "C", "C", "C", "C", "C", "C", "C", "C", "C", "C", "C", "C", "C", "C", "C", "C", "C", "C", "C", "C", "O", "O", "O", "O", "Mo", "Mo", "Si", "Mo", "Mo", "Mo", "Si", "Mo", "Si", "Mo", "Mo", "Mo", "Mo", "Mo", "Si"], "cartesian_positions_angstrom": [[1.226, 3.777, -12.931], [3.742, 3.779, -12.172], [4.989, 1.251, -11.931], [2.522, 1.275, -11.903], [1.203, 1.259, -10.209], [3.799, 1.261, -10.19], [0.0, 3.784, -9.661], [2.512, 3.784, -9.624], [0.832, 1.265, -8.9], [4.193, 1.269, -8.89], [1.242, 3.783, -8.827], [3.79, 3.786, -8.83], [1.217, 2.513, -8.016], [1.22, 0.019, -8.018], [3.812, 2.513, -8.013], [3.815, 0.022, -8.013], [2.515, 2.499, -7.16], [2.517, 0.033, -7.162], [-0.004, 2.55, -7.078], [0.0, 5.019, -7.078], [2.515, 3.784, -6.257], [2.518, 1.265, -6.252], [5.029, 1.268, -6.219], [-0.004, 3.785, -6.19], [1.265, 3.781, -5.334], [1.261, 1.263, -5.349], [3.763, 3.781, -5.332], [3.769, 1.264, -5.34], [1.266, 2.516, -4.451], [3.772, 5.043, -4.449], [1.263, 5.046, -4.452], [3.769, 2.519, -4.448], [2.518, 2.518, -3.561], [2.518, 0.0, -3.561], [0.0, 2.518, -3.561], [0.0, 0.0, -3.561], [2.518, 3.777, -2.67], [2.518, 1.259, -2.67], [0.0, 3.777, -2.67], [0.0, 1.259, -2.67], [3.777, 1.259, -1.78], [3.777, 3.777, -1.78], [1.259, 1.259, -1.78], [1.259, 3.777, -1.78], [3.777, 2.518, -0.89], [3.777, 5.036, -0.89], [1.259, 2.518, -0.89], [1.259, 5.036, -0.89], [0.0, 0.0, 0.0], [0.0, 2.518, 0.0], [2.518, 0.0, 0.0], [2.518, 2.518, 0.0], [0.0, 1.259, 0.89], [0.0, 3.777, 0.89], [2.518, 1.259, 0.89], [2.518, 3.777, 0.89], [1.259, 3.777, 1.78], [1.259, 1.259, 1.78], [3.777, 3.777, 1.78], [3.777, 1.259, 1.78], [1.259, 0.0, 2.67], [1.259, 2.518, 2.67], [3.777, 0.0, 2.67], [3.777, 2.518, 2.67], [2.518, 2.518, 3.561], [2.518, 0.0, 3.561], [5.036, 2.518, 3.561], [5.036, 0.0, 3.561], [2.52, 3.776, 4.45], [5.036, 1.259, 4.446], [2.523, 1.259, 4.454], [5.04, 3.776, 4.448], [1.253, 1.253, 5.34], [1.257, 3.772, 5.342], [3.786, 3.775, 5.339], [3.788, 1.26, 5.342], [1.251, 2.513, 6.232], [3.786, 2.517, 6.232], [3.786, 5.034, 6.229], [1.258, -0.005, 6.233], [2.519, 2.512, 7.091], [2.524, 5.031, 7.099], [5.038, 5.035, 7.134], [0.001, 2.516, 7.155], [2.524, 1.271, 7.968], [2.515, 3.755, 7.969], [5.044, 1.226, 8.052], [5.034, 3.808, 8.05], [3.738, 3.777, 8.904], [3.746, 1.244, 8.905], [1.305, 1.247, 8.909], [1.296, 3.781, 8.91], [3.77, 2.51, 9.732], [1.277, 2.513, 9.73], [3.363, -0.007, 9.779], [1.686, -0.004, 9.792], [5.045, 2.511, 10.533], [2.522, 2.525, 10.56], [3.756, -0.006, 11.08], [1.319, -0.007, 11.101], [0.001, -0.004, 12.796], [2.571, 5.013, 12.82], [3.816, 2.511, 13.062], [1.296, 2.507, 13.821], [3.809, 3.798, 15.256], [3.804, 1.216, 15.252], [1.279, -0.011, 15.145], [1.292, 2.506, 16.288], [3.812, 2.505, 17.572], [0.053, -0.012, 17.574], [2.535, -0.011, 17.57], [1.296, 2.506, 18.855], [3.814, 3.796, 19.89], [3.819, 1.215, 19.889], [1.309, -0.012, 19.998]]}}], "notes_on_the_results": {"notes": ["the search could add or remove atoms at the chemical potentials given, as if from a reservoir, and the interface energy includes what that gained; had the two crystals been their only source, with pure elements left over, the same cells would give −1.06 J/m², or less if those elements reacted in turn"]}, "run_times": ["structure search with the learned potential PET-MAD (115 atoms): 1,183 s on 16 vCPUs (AMD EPYC).", "r²SCAN relaxation in our DFT code (115 atoms): 126 s on 16 vCPUs (AMD EPYC).", "r²SCAN single point in our DFT code (115 atoms): 275 s on 16 vCPUs (Intel Xeon)."]}